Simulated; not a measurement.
{"formula": "Hg2TcBr8", "space_group": "C2/m", "property": "electric field gradients and quadrupole couplings", "method": {"name": "r²SCAN+rVV10", "program": "dft", "known_error": "In our tests on 74 crystals, none a known magnet or with a U, 83 quadrupole couplings lay typically 10% from the measured ones, but small ones can be far off, and in four salts with nearly degenerate d orbitals Fe's Mössbauer splittings were mostly 1.6 to 3 times too large."}, "notes": ["The gradients are for atoms at rest. Vzz is the tensor's principal value of largest size. A coupling is the size of eQVzz/h, for the isotope's tabulated quadrupole moment Q (Stone, IAEA, INDC(NDS)-0833, 2021). A site's number counts its element's sites in the structure's order. The gradients are calculated with harder PAW data than usual, which can change the gradients at elements other than Hg by about a tenth.", "Spin–orbit coupling is left out, which can move the gradients at and beside Hg. In our tests it moved some heavy elements' by next to nothing, and Bi's in Bi₂Se₃ by over half.", "The gradients are those of the magnetic state, whose order, uneven filling of the orbitals or slight distortion can give a site a gradient or an asymmetry that the structure's symmetry forbids. Where it makes a site's atoms differ, the largest is given. An NQR line leaves out the hyperfine field of that order, which would split it.", "The remaining notes are on the crystal's structure and ground state.", "Without a U, the gap in r²SCAN+rVV10 of a compound with moments on an open d shell can be several times too narrow.", "r²SCAN+rVV10 can choose the wrong magnetic order, or give one to a crystal that really has none."], "caution": "Some of these results are doubtful; see the notes after them.", "values": {"sites": {"Tc": {"Vzz_1e21_V_per_m2": 2.17, "asymmetry": 0.09, "isotope": "99Tc", "quadrupole_coupling_size_MHz": 6.77, "highest_NQR_line_MHz": 1.13}, "Br1": {"Vzz_1e21_V_per_m2": 24.5, "asymmetry": 0.13, "isotope": "79Br", "quadrupole_coupling_size_MHz": 183, "highest_NQR_line_MHz": 91.8}, "Br2": {"Vzz_1e21_V_per_m2": -30.5, "asymmetry": 0.04, "isotope": "79Br", "quadrupole_coupling_size_MHz": 228, "highest_NQR_line_MHz": 114}, "Br3": {"Vzz_1e21_V_per_m2": -30.2, "asymmetry": 0.83, "isotope": "79Br", "quadrupole_coupling_size_MHz": 225, "highest_NQR_line_MHz": 125}}}, "structure": {"cell": {"a": 12.351, "b": 8.105, "c": 6.665, "beta": 89.62}, "sites": [["Hg", "4h", 0, -0.2809, 0.5], ["Tc", "2a", 0, 0, 0], ["Br", "4i", 0.1222, 0, 0.6954], ["Br", "4i", 0.3592, 0, 0.3452], ["Br", "8j", 0.1183, 0.22, 0.1503]], "relaxed_in": "r²SCAN+rVV10", "starting_structure": "a calculated one from the Alexandria database"}, "ground_state": {"method": "r²SCAN+rVV10", "program": "dft", "energy_above_hull_meV_per_atom": 25, "magnetic_order": "antiferromagnetic"}, "notes_on_the_results": {"notes": ["Where the asymmetry is near 1, Vzz's sign and axis say little."]}, "run_times": {"this_property": ["r²SCAN+rVV10 single point with electric field gradients (22 atoms, 64 k-points, spin-polarised, 800 eV cutoff): 3.9 min on 16 vCPUs (Intel Xeon)."]}}